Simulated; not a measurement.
{"film": "amorphous In–Ga–Zn oxide (In:Ga:Zn = 2:1:3)", "defect": "an oxygen vacancy", "method": "Plane-wave PAW DFT in VASP 6.6.1, with the potentials In_d, Ga_d_GW, Zn, O and H, at 450 eV, in a periodic amorphous cell of about 72 metal atoms, made self-consistent at the one k-point (¼, ¼, ¼). Each run begins with a rough one in PBEsol, which in a charged cell gives a BRMIX warning, as it starts from neutral atoms. Every run is a single point at a structure that r²SCAN relaxed in our DFT code, in a cell that a learned potential had quenched. A defect's structure is a minimum from a search about one site. It needn't be the lowest there, nor its charge the stable one. The cell has one defect for about 100 O, and a uniform background cancels any charge. Its O are matched to the perfect film's by the least movement, which also names any vacant site, and a distance from the defect is from the nearest of that site and its H. The O K edge is the absorption of X-rays by one O's 1s electron, in the dipole approximation, as the mean of three polarisations. The cell is made self-consistent, without spin, with a whole 1s electron or half of one taken from that O and from the cell, in the meta-GGA r²SCAN or LAK. With that density held, the empty levels are found at four special k-points. A line's energy is its level, plus the cost in total energy of the whole hole in the same functional, plus one constant for each method, which puts crystalline ZnO's highest peak at 537.6 eV, the median of seven published spectra, which span 1.1 eV. Lines are Gaussians, 1 eV wide at half height, and there are no vibrations or excitations of a second electron. Everything is for 528 to 548 eV. The edge is where the cross-section first reaches 0.25 Mb, the mean energy is weighted by it, and a peak is a maximum that stands out by 3% of the highest. An initial-state shift is the depth of r²SCAN's 1s level with no hole, less the mean in the perfect cell. For that, the levels of the half of the atoms that lie furthest from the defect are aligned with the perfect cell's. The O is the hydroxyl's, or at a vacancy the one within 4 Å whose level the vacancy changes most, up or down. It's compared with the O at the same site of the perfect film. A film's spectrum would be the mean over all its O. The initial-state shifts aren't corrected for the charged defect's periodic images or background. In, Ga and Zn count as bonded to O within 2.65, 2.35 and 2.5 Å, and to H within 2.45, 2.2 and 2.25, and H to O within 1.3.", "film's_making": "The film is modelled by 7 cubic, periodic and stoichiometric cells of 162 atoms, with no surface and no hydrogen of their own. A learned potential cooled each from a melt, at 10 K/ps from 1,900 to 700 K, at no pressure. 3 more of this film's cells were dropped for beginning to crystallise. r²SCAN relaxed the cells to zero pressure, though a cube keeps a shear stress of about 1 GPa, and aged them: it put a vacancy (neutral, and +2) or a proton at each O, or a hydride beside each metal atom, relaxed, undid that and relaxed again, and kept any form that was over 0.04 eV lower with no O–O or metal–metal bond. A wider search can still find lower ones. A sputtered or ALD film isn't made so, and its structure may differ.", "known_errors": "At three sites in r²SCAN with a whole hole, a 3×3×3 mesh in place of the four k-points changed the cross-section by 1% on average, and moved the edge and peaks by at most 0.1 eV, though a faint peak can come or go. No larger cell was tried, and no second code has repeated a spectrum.", "lab_check": "Six measured peaks of crystalline β-Ga₂O₃, In₂O₃ and Mg(OH)₂ were compared with our nearest ones. On the scale that we had fixed beforehand, from the highest peaks of ZnO and MgO, r²SCAN's with a whole hole were 1.0 eV off on average, or 30% of the peaks' spacing, which misses our bar of 15%. That matched different peaks of MgO, so after seeing the spectra we set the scale here on ZnO alone. On it the miss is 0.5 eV (15%) with a whole hole in either functional, which is no fresh test. Half a hole does as well on the oxides, but gives no separate first peak in the hydroxide. The heights weren't checked, and we found no measured spectrum of a film like these or of a defect.", "series": "O K edges: oxygen vacancies in amorphous In–Ga–Zn oxide (In:Ga:Zn = 2:1:3)", "cell": {"name": "cell 5, site 73", "atoms_with_no_defect": "In24 Ga12 Zn36 O90", "side_Å": 12.71, "film's_density_g/cm³": 6.06}, "charge": "+2", "metals_about_the_vacant_site_in_the_perfect_film": "In3Zn", "atoms_within_4_Å_of_the_defect_or_described_below,_by_their_numbers_in_this_cell,_xyz_in_Å": "the vacant site: 0.00 0.00 0.00; In 21: 0.81 -1.92 -0.93; In 8: 1.85 0.95 0.95; In 13: -0.35 1.11 -2.15; O 109: 1.45 1.66 -1.08; O 91: 0.16 -2.49 0.99; O 85: 2.70 -0.49 -0.27; O 116: 0.70 -0.65 -2.60; Zn 70: -2.20 -0.45 1.72; O 89: 0.41 2.41 1.50; O 100: -1.37 2.47 -0.59; O 74: -0.81 -0.42 2.99; O 99: -2.61 -1.78 0.38; O 81: -2.40 0.31 -2.13; Zn 61: 0.69 -1.71 2.76; O 127: 1.83 0.05 2.81; O 148: -1.02 -2.77 -1.61; O 72: -2.83 1.36 1.26; Ga 30: -1.47 2.68 1.47; Zn 55: -2.67 -1.58 -1.58; Zn 59: 0.68 3.38 -0.58; Ga 25: -1.57 -3.22 1.02; Zn 58: 3.33 1.04 -1.49; In 6: 0.27 1.41 3.63; In 17: -3.53 1.59 -0.79", "O": "atom 100", "is": "the most changed O within 4 Å", "neighbours_(and_how_many_O_each_metal_has)": "Zn at 1.92 Å (4 O), Ga at 2.07 Å (5 O), Zn at 2.24 Å (5 O), In at 2.30 Å (5 O), In at 2.34 Å (5 O)", "from_the_defect_Å": 2.88, "in_the_perfect_film": "Zn at 1.89 Å (4 O), Ga at 2.10 Å (5 O), In at 2.19 Å (5 O), In at 2.37 Å (6 O), Zn at 2.50 Å (5 O)", "moved_from_there_Å": 0.2, "initial-state_shift_in_r²SCAN_eV": 0.5, "of_which_the_change_from_the_perfect_film_eV": 0.37, "absorption_in_the_perfect_film": {"cross-section_in_Mb_at_every_0.5_eV_from_528_eV": {"r²SCAN, whole hole": "0.00 0.00 0.00 0.00 0.00 0.02 0.06 0.18 0.44 0.75 0.98 1.05 0.91 0.74 0.64 0.58 0.55 0.54 0.52 0.55 0.65 0.74 0.75 0.76 0.75 0.64 0.59 0.59 0.57 0.49 0.40 0.35 0.32 0.30 0.29 0.27 0.30 0.34 0.34 0.33 0.34", "r²SCAN, half a hole": "0.00 0.00 0.00 0.00 0.02 0.05 0.13 0.28 0.50 0.76 1.02 1.12 1.00 0.83 0.72 0.70 0.69 0.64 0.60 0.64 0.75 0.80 0.87 0.94 0.88 0.79 0.76 0.78 0.72 0.60 0.51 0.45 0.39 0.36 0.32 0.33 0.38 0.40 0.38 0.38 0.39", "LAK, whole hole": "0.00 0.00 0.00 0.00 0.01 0.02 0.08 0.21 0.47 0.77 0.97 1.01 0.86 0.70 0.61 0.55 0.53 0.51 0.49 0.53 0.63 0.71 0.72 0.72 0.72 0.62 0.56 0.56 0.55 0.48 0.39 0.34 0.31 0.30 0.29 0.27 0.29 0.33 0.34 0.32 0.34"}, "peaks_in_eV_(and_Mb)": {"r²SCAN, whole hole": "533.4 (1.05), 539.7 (0.77)", "r²SCAN, half a hole": "533.4 (1.12), 539.5 (0.94)", "LAK, whole hole": "533.3 (1.02), 539.7 (0.73)"}, "edge_eV": {"r²SCAN, whole hole": 531.66, "r²SCAN, half a hole": 531.42, "LAK, whole hole": 531.6}, "mean_energy_eV": {"r²SCAN, whole hole": 538.45, "r²SCAN, half a hole": 538.57, "LAK, whole hole": 538.43}}, "absorption_with_the_defect": {"cross-section_in_Mb_at_every_0.5_eV_from_528_eV": {"r²SCAN, whole hole": "0.00 0.00 0.00 0.00 0.00 0.02 0.06 0.19 0.44 0.76 0.98 0.93 0.75 0.75 0.87 0.81 0.62 0.57 0.58 0.54 0.56 0.64 0.66 0.69 0.73 0.67 0.59 0.56 0.55 0.56 0.51 0.44 0.42 0.39 0.36 0.33 0.29 0.31 0.34 0.35 0.32", "r²SCAN, half a hole": "0.00 0.00 0.00 0.00 0.01 0.05 0.14 0.28 0.48 0.76 1.02 1.00 0.82 0.86 0.96 0.85 0.76 0.74 0.67 0.63 0.68 0.72 0.76 0.85 0.85 0.79 0.75 0.72 0.73 0.67 0.60 0.57 0.53 0.48 0.42 0.37 0.36 0.41 0.43 0.39 0.35", "LAK, whole hole": "0.00 0.00 0.00 0.00 0.00 0.02 0.08 0.22 0.48 0.78 0.95 0.86 0.70 0.73 0.85 0.76 0.58 0.55 0.56 0.52 0.54 0.61 0.62 0.64 0.69 0.64 0.58 0.55 0.53 0.53 0.49 0.43 0.40 0.38 0.36 0.33 0.29 0.30 0.34 0.34 0.32"}, "peaks_in_eV_(and_Mb)": {"r²SCAN, whole hole": "533.1 (0.99), 535.1 (0.88), 540.0 (0.73), 547.3 (0.35)", "r²SCAN, half a hole": "533.2 (1.06), 535.0 (0.96), 539.7 (0.87), 546.8 (0.43)", "LAK, whole hole": "533.0 (0.96), 535.1 (0.85), 540.0 (0.69)"}, "edge_eV": {"r²SCAN, whole hole": 531.65, "r²SCAN, half a hole": 531.41, "LAK, whole hole": 531.56}, "mean_energy_eV": {"r²SCAN, whole hole": 538.57, "r²SCAN, half a hole": 538.71, "LAK, whole hole": 538.55}}, "change_from_the_perfect_film_eV": {"edge": {"r²SCAN, whole hole": -0.01, "r²SCAN, half a hole": -0.01, "LAK, whole hole": -0.04}, "mean energy": {"r²SCAN, whole hole": 0.12, "r²SCAN, half a hole": 0.14, "LAK, whole hole": 0.11}}, "run_times": ["r²SCAN ground state, with core levels and field gradients, in VASP, 2 runs (161 to 162 atoms): 510 to 600 s each on 16 vCPUs (AMD EPYC).", "r²SCAN single point with a core hole, and its absorption at that density, in VASP, 2 runs (161 to 162 atoms): 2,053 to 2,197 s each on 16 vCPUs (AMD EPYC, Intel Xeon).", "r²SCAN single point with half a core hole, and its absorption at that density, in VASP, 2 runs (161 to 162 atoms): 1,495 to 2,171 s each on 16 vCPUs (AMD EPYC).", "LAK single point with a core hole, and its absorption at that density, in VASP, 2 runs (161 to 162 atoms): 1,823 to 1,991 s each on 16 vCPUs (AMD EPYC).", "LAK ground state, with core levels and field gradients, in VASP, 2 runs (161 to 162 atoms): 463 to 900 s each on 16 vCPUs (AMD EPYC, Intel Xeon)."]}